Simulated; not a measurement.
{"formula": "Fe3O2(O2)3", "space_group": "R-3m", "property": "plasma frequency and Fermi velocity", "method": {"name": "r²SCAN+U (U = 2.5 eV on Fe)", "program": "The DFT code and BoltzTraP2 26.3.1", "known_error": "In our tests on 28 metals, its plasma frequencies missed the measured ones by 13% in the median and were mostly too high, most of all in the magnets Fe and FeSn, at 1.7 and 2.6 times the measured."}, "notes": ["BoltzTraP2 interpolated the bands from 14337 irreducible k-points. The sums over the Fermi surface are at 300 K, without spin–orbit coupling, averaged over magnetic domains. The plasma frequency is Drude's, unscreened. All electrons are taken to have one mean free path λ, which isn't calculated. Correlations that make electrons heavier are left out.", "These figures depend on the U, and this method can leave a real Mott insulator metallic.", "These are the figures of the magnetic order that is given, and can change much with that order.", "The remaining notes are on the crystal's structure and ground state.", "A non-collinear magnetic order, of which none was calculated, may be lower.", "The crystal's O₂ or O₃ groups have unpaired electrons, which r²SCAN+U spreads into a band. The superoxides of K, Rb and Cs are really insulators (Kováčik et al., 2012, arXiv:1206.1423), and this crystal may well be one too.", "r²SCAN+U can choose the wrong magnetic order, or give one to a crystal that really has none."], "caution": "Some of these results are doubtful; see the notes after them.", "values": {"plasma_frequency_eV": 0.54, "rms_fermi_velocity_1e5_m_per_s": 1.89, "resistivity_times_mean_free_path_1e-16_ohm_m2": 350, "lowest_plasma_frequency_eV": 0.2, "highest_plasma_frequency_eV": 0.65, "resistivity_times_mean_free_path_along_best_axis_1e-16_ohm_m2": 252, "resistivity_times_mean_free_path_along_worst_axis_1e-16_ohm_m2": null}, "structure": {"cell": {"a": 6.617, "c": 9.422}, "sites": [["Fe", "9d", 0.5, 0, 0.5], ["O", "6c", 0, 0, 0.1368], ["O", "18f", 0.3956, 0, 0]], "relaxed_in": "r²SCAN+U (U = 2.5 eV on Fe)", "starting_structure": "a calculated one, made by putting other elements into a structure from the Materials Project or the Crystallography Open Database and relaxing it with the learned potential PET-OMat"}, "ground_state": {"method": "r²SCAN+U", "program": "dft", "energy_above_hull_meV_per_atom": 257, "magnetic_order": "antiferromagnetic"}, "notes_on_the_results": {"notes": ["The plasma frequency is 0.65 eV in the ab plane and 0.20 along c, with a root mean square of 0.54.", "The resistivity times λ is 252 × 10⁻¹⁶ Ω m² in the ab plane and 1600 along c, with a harmonic mean of 350. A product of over 999 isn't given as a value, since it is only rough, and the k-mesh's noise can make it far too low.", "These figures aren't quite converged: between the two densest k-meshes that were used, the lowest, the middle and the highest plasma frequency differ by 0.00, 0.00 and 0.03 eV, and their root mean square by 3%.", "A plasma frequency under 0.2 eV may be mostly the k-mesh's noise.", "In this method it has few carriers, whose number rests on a slight overlap of the bands, so these figures are only rough.", "The remaining notes are on the crystal's structure and ground state.", "In its magnetic order, a distortion strains the crystal by up to 0.7% and shifts atoms by up to 0.02 Å, which is averaged out in the structure that is given."]}, "run_times": {"this_property": ["r²SCAN+U single point with band energies, 38 runs (22 atoms, 432 k-points, spin-polarised): from 50 s (bands at 113 k-points) to 3.0 min (bands at 717 k-points) on 16 vCPUs, summing to 88 min.", "BoltzTraP2, band interpolation and Boltzmann transport, 4 runs (22 atoms, 6 bands): from 3 s (113 irreducible k-points) to 15 s (1,770 irreducible k-points) on 4 vCPUs (AMD EPYC), summing to 25 s.", "BoltzTraP2, band interpolation and Boltzmann transport, 2 runs (22 atoms, 6 bands): 45 s (4,940 irreducible k-points) and 12 min (14,337 irreducible k-points) on 32 vCPUs (AMD EPYC).", "Together these used 30 vCPU-hours."]}}